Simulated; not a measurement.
{"formula": "Ba0.1Ca0.9MoO4", "space_group": "I4_1/a", "property": "random alloy", "of": {"alloy": "Ba1-xCaxMoO4", "x": 0.9}, "method": {"name": "r²SCAN on a special quasirandom cell of 120 atoms, at 0 K and without the entropy of mixing; the gap is HSE06's without spin–orbit coupling, self-consistent on one k-point, plus what a dense mesh adds in the end members, and with degenerate band edges averaged", "program": "The DFT code, and icet 4.0 for the arrangement"}, "notes": ["A point with no name holds a band edge of an end member, and in the alloy may lie on a valley's slope.", "In our tests two codes' mixing energies differed by up to 1.3 meV per atom, which here would be 0.09 eV in the interaction parameter.", "The cell holds only 2 Ba atoms, so it is a rough stand-in for a random alloy, above all for the bowing.", "The distances are means over each shared site's 8 nearest atoms.", "The formation energy is relative to fcc Ca, bcc Ba, bcc Mo and O₂ molecules.", "Coordinates of k are in the reciprocal axes of the conventional cell."], "values": {"band_gap_eV": 4.93, "band_gap_with_spin_orbit_eV": 4.93, "gap_type": "direct", "valence_top_at": "Γ", "conduction_bottom_at": "Γ", "gaps_to_the_conduction_edge_at_other_points_eV": {"near k = (0.38, 0.36, 1)": 5.23}, "bowing_at_this_x_eV": 0.25, "end_members_gaps_in_this_structure_eV": {"BaMoO4": 5.59, "CaMoO4": 4.88}, "mixing_energy_meV_per_atom": 9.8, "interaction_parameter_eV_per_shared_site": 0.653, "formation_energy_eV_per_atom": -2.746, "density_g_per_cm3": 4.36, "volume_Å3_per_atom": 13.33, "volume_above_vegards_law_percent": 0.1, "mean_nearest_neighbour_distances_Å": {"Ba–O": 2.66, "Ca–O": 2.47}}, "structure": {"origin_choice": 2, "cell": {"a": 5.264, "c": 11.54}, "sites": [[{"Ba": 0.1, "Ca": 0.9}, "4a", 0, 0.25, 0.125], ["Mo", "4b", 0, 0.25, 0.625], ["O", "16f", 0.1475, 0.0089, 0.7088]], "relaxed_in": "r²SCAN", "starting_structure": "one between the relaxed BaMoO4 and CaMoO4, both begun in the structure of BaMoO4, which is a measured one from the Crystallography Open Database"}, "ground_state": {"method": "r²SCAN", "program": "dft", "energy_above_hull_meV_per_atom": 10}, "notes_on_the_results": {"notes": ["The structure is the supercell's average, in BaMoO4's symmetry, and the atoms lie up to 0.22 Å from its sites. A learned potential took the relaxation's first steps, and DFT finished it."], "on_the_method": {"known_error": "In our tests on 35 oxides of early transition metals to which it gave over 4 eV, HSE06's gap was always wider than the measured one, mostly an edge of absorption, by 1.0 eV on average."}}, "run_times": {"this_property": ["r²SCAN single point, 2 runs (12 atoms): 10 s (4×4×4 k-mesh, spin-polarised) and 10 s (200 k-points) on 4 vCPUs (Intel Xeon).", "r²SCAN relaxation (12 atoms, 4×4×4 k-mesh, 5 steps): 11 s on 4 vCPUs (Intel Xeon).", "r²SCAN single point with band energies, 2 runs (12 atoms, 4×4×4 k-mesh): 8 s (bands at 3 k-points) and 12 s (bands at 44 k-points) on 4 vCPUs (Intel Xeon).", "The learned potential PET-MAD, first guess at the structure, which DFT may not use (12 atoms): 10 s on 4 vCPUs (AMD EPYC).", "r²SCAN single point, 5 runs (12 atoms): from 5 s (75 k-points, spin-polarised) to 10 s (80 k-points) on 4 vCPUs (AMD EPYC), summing to 33 s.", "r²SCAN relaxation, 2 runs (12 atoms): 6 s (75 k-points, 5 steps) and 6 s (32 k-points, 6 steps) on 4 vCPUs (AMD EPYC).", "r²SCAN relaxation (120 atoms, 2×2×2 k-mesh, 4 steps): 57 s on 16 vCPUs (AMD EPYC).", "r²SCAN single point with band energies, 4 runs (12 atoms): from 2 s (10 k-points, bands at 2 k-points) to 7 s (75 k-points, bands at 80 k-points) on 4 vCPUs (AMD EPYC), summing to 18 s.", "r²SCAN single point with band energies (120 atoms, 1 k-point, bands at 5 k-points): 31 s on 16 vCPUs (AMD EPYC).", "The learned potential PET-MAD, relaxations of the shaken end members, with the choice of their supercell (120 atoms): 68 s on 4 vCPUs (AMD EPYC).", "HSE06 single point with band energies, 4 runs (12 atoms, bands at 2 k-points): from 7 s to 23 s (both of those: 32 k-points) on 16 vCPUs (AMD EPYC), summing to 55 s.", "icet and the learned potential PET-MAD, search for a special quasirandom structure, and its relaxation to start DFT from (120 atoms): 48 s on 4 vCPUs (AMD EPYC).", "r²SCAN+SOC single point with band energies, 2 runs (12 atoms, 10 k-points, bands at 2 k-points): 5 to 11 s each on 4 vCPUs (AMD EPYC).", "HSE06 single point with unfolded bands (120 atoms, 1 k-point, bands at 2 k-points): 44 min on 16 vCPUs (Intel Xeon).", "Together these used 13 vCPU-hours.", "Its runs, timed or not, include those on its pure end members."]}}